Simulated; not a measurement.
{"formula": "Y2O3", "space_group": "Ia-3", "property": "point defect", "of": {"defect": "Si on Y's site", "site": ["Y", "24d", 0.2826, 0, 0.25]}, "method": {"name": "HSE06 supercell at one k-point, with the atoms relaxed from where r²SCAN left them after a search in PBEsol, and corrected for its size, with r²SCAN's changes of energy in a larger supercell of 160 atoms", "program": "VASP 6.6.1, with our DFT code for the band gap and the permittivities, and pydefect 0.10.1 for the correction", "known_error": "This sort of defect wasn't checked systematically, but donors' levels deeper than 0.1 eV were 0.3 eV from measured ones on average, and anion vacancies' 0.5 eV; those tests had no larger supercell and no relaxation in the hybrid. This method failed a later check on impurities of many sorts, though it would have passed without the cases in Ge. It missed 11 of 52 measured levels, and we allowed at most a fifth. With each missed one put at a band edge, it was off by 17% of the gap on average, and a guess of mid-gap by 24%. That leaves out 54 more, which it hadn't settled or hadn't been run for. Of the 33 in hosts other than Ge it missed 2, and was off by 9%, against that guess's 24%."}, "notes": ["Only the nearest neighbours are listed, so longer bonds may be left out. An element's sites are numbered in the order in which the structure lists them.", "The remaining notes are on the crystal's structure and ground state.", "The gap in r²SCAN is typically 20 to 30% too narrow, by our tests."], "caution": "Some of these results are doubtful; see the notes after them.", "values": {"host_band_gap_eV": 5.65, "stable_charges": null, "transition_levels": [{"charges": "+1/-2", "above_valence_band_eV": null, "below_conduction_band_eV": null}]}, "structure": {"cell": {"a": 10.61}, "sites": [["Y", "8a", 0, 0, 0], ["Y", "24d", 0.2826, 0, 0.25], ["O", "48e", 0.0983, 0.1408, 0.6299]], "relaxed_in": "r²SCAN", "starting_structure": "a measured one from the Crystallography Open Database"}, "ground_state": {"method": "r²SCAN", "program": "our DFT code", "energy_above_hull_meV_per_atom": 0, "magnetic_order": "none"}, "notes_on_the_results": {"notes": ["Charges from +1 to −3 were calculated, in a supercell of 80 atoms whose images lie 10.6 Å apart. There, at one mean-value k-point, away from Γ, VASP relaxed 35 defect structures with PBEsol, and then, with r²SCAN, the best at each charge that the defect held. A relaxation stops, often at its first step in the second functional, once it is predicted to gain under 4 meV more in the first or 8 meV in the second, and that gain is counted. One that runs out of steps may have up to 50 meV left. The size correction (after Kumagai and Oba) uses a static permittivity of 12.8. Each of two sites of Y had its own search through the charges. The numbers here are for the site Y2, on which the defect costs least in r²SCAN, to within 0.05 eV, at a charge of 0.", "VASP then relaxed the perfect cell and six of the defect's structures in HSE06, on the same lattice. The perfect cell's atoms moved by up to 0.01 Å, which gained 0.01 eV, and the defect's structures were given the same moves beforehand. The valence-band top is the perfect cell's highest level, moved by r²SCAN's step from its k-point to the true top, and the gap of 5.7 eV is HSE06's by our DFT code.", "The study in r²SCAN has these doubts. At a charge of 0 the electron is loosely trapped. In our tests such ones came out up to 1.1 eV deeper than in HSE06, so that charge's energy and levels aren't settled. At a charge of −2, but for the move of the conduction-band bottom to HSE06's, electrons are bound hardly more deeply than in the perfect crystal, if at all, and may lie on the host. So that charge isn't counted. The closed shell at a charge of −1 came out unstable beside a stable open one, from whose structure it wasn't started. So a lower form or spin of it may have been missed, and its energy and levels aren't settled. Whether a charge more negative than 0 is stable isn't known, since that turns on an energy that this method can't give. The hybrid started only from its structures, so a level beside a charge of −1 and −2 isn't settled here either.", "With r²SCAN, VASP also relaxed the states that are stable or nearly so in a larger supercell, of 160 atoms whose images lie 15.0 Å apart, and corrected them likewise. That changed their energies by −0.03 eV at +1, −0.05 eV at 0, +0.02 eV at −1, +0.03 eV at −2 and +0.04 eV at −3. HSE06 wasn't run in that cell, and its energies at those charges are given the same changes.", "As the Fermi level rises through the gap, the defect's charge seems to go from +1 to −2. (+1/−2) isn't settled, and came out 4.91 eV above the valence-band top and 0.75 eV below the conduction-band bottom. It takes more than one electron at once (negative U), and there the charge 0 lies 0.03 eV higher and −1 lies 0.14 eV higher.", "Counting from the valence-band top, the study from r²SCAN's energies, in the same gap, has (+1/0) at 4.65 eV; (0/−2) unsettled at 5.02 eV. That study's energy at a charge of 0 isn't plain r²SCAN's, whose self-interaction tends to spread a carrier. The trapped electron's energy is taken from its orbital, as calculated in the same structure without that carrier. Not all of that study's levels are settled.", "At a charge of +1, it has 4 O at 1.69 Å, where Y had 6 O at 2.25 to 2.33 Å (of which 2 O are now 2.97 Å away), and lies 0.3 Å off the site, and 2 O atoms have moved 0.7 Å towards the defect's site. At a charge of −2, with one unpaired electron and 44% of the atoms' spin on one Si, it has 2 O at 1.72 Å, where Y had 6 O at 2.25 to 2.33 Å (of which 4 O are now 2.98 to 3.59 Å away), and lies 1.1 Å off the site.", "At a charge of −1 it can rearrange, but the best such structure that was found misses being stable by 0.14 eV where it comes nearest: it has 2 O at 1.70 Å, where Y had 6 O at 2.25 to 2.33 Å (of which 4 O are now 2.86 to 3.03 Å away), and lies 0.6 Å off the site.", "The defect's own relaxation in HSE06 gained 0.03 eV at +1, 0.02 eV at 0, 0.02 eV at −1, 0.02 eV at −2 and 0.02 eV at −3. With self-interaction taken out, the study in r²SCAN traps an electron 1.00 eV from the conduction-band bottom, at a charge of 0. Methods can differ by half an eV or more on such a carrier, even on one structure.", "The following capture's numbers are only for information, and aren't settled, since one of its two states isn't counted as stable. At a charge of −2 the defect can capture a hole from the valence-band top, which frees 4.77 eV. The atoms then move, by 4.0 amu^½ Å in mass-weighted distance, and give 1.00 eV to phonons, so the emission peaks at 3.77 eV. Of that relaxation, 0.33 eV is the correction for the cell's size, mostly for the ions' polarisation beyond it. The motion and its forces are only those within the cell. By the forces that set off that motion, the phonons' mean energy is 68 meV, and so the Huang–Rhys factor is 15. That makes the band 0.61 eV wide at half its height in the cold, and 0.66 eV at 300 K. The two states' parabolas cross 3.5 eV up, which is the classical barrier to capture without light. Any error in HSE06's gap passes into these energies. This capture is at the level (−1/−2), 4.77 eV above the valence-band top and 0.88 eV below the conduction-band bottom. That isn't among the levels above, since the state at a charge of −1 misses being stable by 0.14 eV where it comes nearest. In that state, it has 2 O at 1.70 Å, where Y had 6 O at 2.25 to 2.33 Å (of which 4 O are now 2.86 to 3.03 Å away), and lies 0.6 Å off the site.", "The levels on the other site are only for information, and are from r²SCAN's energies in the first supercell, counted from HSE06's valence-band top. On Y1 it costs 0.89 eV more in mid-gap, and has (+1/−1) at 4.45 eV.", "HSE06 often makes so wide a gap too narrow, by a few tenths of an eV or, in the widest, by over 2 eV, so levels may lie further from one edge or both than is given, and one just inside the true gap may be missed.", "No functional gave this defect settled charges or levels, so there are none to compare.", "Across a series of dopants on Y's site in this crystal, r²SCAN, HSE06 and DD-RSH-CAM mostly agree on the trend of the levels that all three give as values. Among 10 dopants, 11 pairs of those levels have the same charges and lie at least 5% of the gap apart in some functional, and all three put 9 of these pairs in the same order. That leaves out any level that one of them doesn't settle, on which they may agree less. On whether a dopant can turn positive, negative, both or neither anywhere in the gap, they agree for 6 of the 8 whose stable charges all three give.", "The remaining notes are on the crystal's structure and ground state.", "Only estimates put some other structures of this formula higher, so one may still be lower. They rest partly on a stored DFT result in ABINIT's r²SCAN, shifted by a fit to the scale of our DFT code's r²SCAN, and partly on structures that a learned potential relaxed, and DFT didn't."]}, "run_times": {"this_property": ["Our DFT code, r²SCAN single point (40 atoms, 3×3×3 k-mesh): 11 s on 4 vCPUs (Intel Xeon 6975P-C).", "Our DFT code, HSE06 single point with band energies (40 atoms, 2×2×2 k-mesh, bands at 2 k-points): 1.7 min on 16 vCPUs (AMD EPYC).", "Our DFT code, r²SCAN single point with band energies (40 atoms, 32 k-points, bands at 4 k-points): 79 s on 4 vCPUs (AMD EPYC 7R43).", "Our DFT code, r²SCAN DFPT Γ-point phonons, permittivity and Born charges with their ground state (40 atoms, 3×3×3 k-mesh, further k-points of its own for the field's response): 6 s on one H100 GPU.", "pydefect, finite-size charge corrections, 54 runs: 2 to 4 s each on 4 vCPUs, summing to 2.2 min.", "Its runs, timed or not, include those on the perfect crystal, and the semilocal search for the defect's structures."]}}